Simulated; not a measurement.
{"formula": "YNi4P2", "space_group": "R-3m", "property": "orbital make-up of the electronic states", "method": {"name": "r²SCAN, with Löwdin's projections of the states", "program": "our DFT code", "known_error": "In our tests on 61 crystals, our DFT code and VASP agreed within 0.05 eV on a centre and 1 point on a share nine times in ten, but another choice of orbitals often changes a share by 10 to 60% of itself, and typically moves a centre by 0.1 eV, or by 0.3 for an early metal's d and 0.7 for a metal's p."}, "notes": ["Our DFT code projects the states on free atoms' orbitals, made orthogonal by Löwdin's method, and our own script averages over energy, so counts and shares are approximate.", "A shell's centre is the mean energy of the middle 80% of its filled states, over all its element's atoms, and its marks are the means around their 10% and 90% points. Its count includes its share of the bonds, so a formally empty shell has one too.", "Energies are from the Fermi level, and states are counted down to −12 eV, or −17 for Y 4d and P 3p. A shell may have gaps between its marks, so its centre is a mean and needn't be a level. Weight in a distant band can pull a mark far out, and the centre too.", "Densities of states are of both spins, and are converged to about 5%, except beside narrow peaks and in dips. Those at the Fermi level are averaged over about 0.1 eV, so beside a steep edge they take in its tail.", "The rest of the states lies in shells that aren't named, such as most elements' outer s, or in no orbital, as between the atoms. Most metals' empty p shells aren't projected on, so their neighbours' counts and shares take in part of that weight.", "The d shell of Y is wide enough to take in part of the neighbours' states, so its weight in the filled states and at the Fermi level can be too high."], "structure": {"cell": {"a": 3.839, "c": 21.679}, "sites": [["Y", "3a", 0, 0, 0], ["Ni", "6c", 0, 0, 0.1421], ["Ni", "6c", 0, 0, 0.4314], ["P", "6c", 0, 0, 0.2456]], "relaxed_in": "r²SCAN", "starting_structure": "a calculated one from the Alexandria database"}, "values": {"filled_shells": {"Y 4d": {"electrons_per_atom": 2.3, "centre_eV": -3.01, "lower_mark_eV": null, "upper_mark_eV": -0.3}, "Ni 3d": {"electrons_per_atom": 8.9, "centre_eV": -2.16, "lower_mark_eV": -4.2, "upper_mark_eV": -0.8}, "P 3p": {"electrons_per_atom": 3.9, "centre_eV": -5.03, "lower_mark_eV": -7.0, "upper_mark_eV": -1.5}}, "states_at_the_fermi_level_per_eV_per_atom": 0.6, "mean_states_per_eV_per_atom_in_ranges_from_the_fermi_level": {"−1.5 to 0 eV": 1.3, "−0.3 to 0 eV": 0.86, "0 to 0.3 eV": 0.48, "0 to 1.5 eV": 0.4}, "shares_at_the_fermi_level_percent": {"Ni 3d": 67, "P 3p": 16, "Y 4d": 10, "the rest": 8}, "states_at_the_fermi_level_per_eV_per_atom_of_its_element": {"Y 4d": 0.41, "Ni 3d": 0.7, "P 3p": 0.34}}, "ground_state": {"method": "r²SCAN", "program": "our DFT code", "energy_above_hull_meV_per_atom": 80, "magnetic_order": "none"}, "repeats": [{"of": "the analysis of the shells", "report": ["Where the record gives no value, any figure that this repeat has for it isn't a value either.", "Our own script projected VASP's r²SCAN states of our DFT code's structure on free atoms' orbitals, made orthogonal by Löwdin's method, so counts and shares are approximate.", "Filled states per atom, of the shells that this analysis covers, with their centre, and in brackets their mean energies around the 10% and the 90% mark: Y 4d, 2.3 electrons at −3.04 eV (−9.30 to −0.34); Ni 3d, 8.9 electrons at −2.15 eV (−4.23 to −0.78); P 3p, 3.9 electrons at −5.04 eV (−6.96 to −1.49).", "Energies are from the Fermi level, and states are counted down to −12 eV, or −17 for Y 4d and P 3p. A shell may have gaps between its marks, and a little weight in a distant band can pull either one far out. The d shell of Y is wide enough to take in part of its neighbours' states, so its count can be too high."]}, {"of": "the analysis of the Fermi level", "report": ["Where the record gives no value, any figure that this repeat has for it isn't a value either.", "Our own script projected VASP's r²SCAN states of our DFT code's structure on free atoms' orbitals, made orthogonal by Löwdin's method, so counts and shares are approximate.", "States at the Fermi level, per eV and per atom of each element: Y 4d 0.418, Ni 3d 0.729 and P 3p 0.348. So the states there are 10% Y 4d, 67% Ni 3d, 16% P 3p and 8% in other orbitals. The d shell of Y is wide enough to take in part of its neighbours' states, so its share can be too high.", "All the states, of both spins, per eV and atom: 0.623 at the Fermi level. Below it they average 0.865 over 0.3 eV and 1.313 over 1.5 eV, and above it 0.476 and 0.401.", "Within 1.5 eV of the Fermi level, and averaged over about 0.1 eV, that density is highest (2.44) at −1.20 eV, and stays above half of that from −2.28 to −0.98 eV, which reaches beyond those 1.5 eV. It is lowest (0.22) at the upper end of that range."]}], "notes_on_the_results": {"notes": ["Part of Y 4d lies far down, among the s bands, which pull its lower mark down to −9.1 eV, so that isn't given as a value.", "Within 1.5 eV of the Fermi level the density of states, per eV and atom and averaged over about 0.1 eV, is highest (2.43) at −1.20 eV. It stays above half of that from −2.28 to −0.98 eV, which reaches beyond those 1.5 eV. Within 1.5 eV of the Fermi level it is lowest (0.22) at the upper end of that range.", "The remaining notes are on the crystal's structure and ground state.", "Another structure of this formula, one from the Materials Project in space group P4_2/mnm, lies 71 meV per atom below the crystal."]}, "run_times": {"this_property": ["Our DFT code, r²SCAN single point with density of states (7 atoms, 11×11×11 k-mesh, 20×20×20 k-mesh for the density of states): 27 s on 16 vCPUs (Intel Xeon)."]}}